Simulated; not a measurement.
{"series": "Loss of I from BiIₙ as a radical, in the gas", "what_changes": "the number of ligands, n", "about": "These values are gathered from the members' own records, and the series may have further members that aren't given here. A pair of members is compared in the methods that have both. The methods disagree on it if two put it in opposite orders, each by more than any stated margin, and it's otherwise too close to tell if one is within that margin. Signs are counted likewise. A percentage is null where the mean size is within the margin. Agreement between methods doesn't show that they're right.", "quantities": [{"quantity": "the reaction's enthalpy at 298 K, in kJ/mol", "methods_and_checks": ["Single points, in Gaussian bases, on PBE0-D3(BJ) structures, with shared vibrational and spin–orbit terms. CCSD(T) is in a triple-zeta basis, with MP2's correction to quadruple zeta. A member may never have been made. The check that follows covers only the members that are marked as within it. On 36 measured main-group bond enthalpies (nearly all to H, halogens or alkyls, and none of them to Ga or In), ωB97M-V is off by a mean of 10 kJ/mol (3.1%), and passes the marks that were set beforehand."], "members": [{"member": "BiI3", "ωB97M-V": 165.5, "PBE0-D3(BJ)": 187.4, "r²SCAN-D4": 183.4, "ωB97M(2)": 182.7, "CCSD(T)": 180.0}, {"member": "BiI2", "note": "BiI has a degenerate ground state, whose spin–orbit lowering (about 34 kJ/mol to first order) is treated only roughly, and may be missed in part or wholly. Every method shares that error.", "ωB97M-V": 144.0, "PBE0-D3(BJ)": 163.9, "r²SCAN-D4": 160.0, "ωB97M(2)": 156.5, "CCSD(T)": 151.3}, {"member": "BiI", "note": "BiI has a degenerate ground state, whose spin–orbit lowering (about 34 kJ/mol to first order) is treated only roughly, and may be missed in part or wholly. Every method shares that error.", "ωB97M-V": 189.8, "PBE0-D3(BJ)": 207.6, "r²SCAN-D4": 204.5, "ωB97M(2)": 196.7, "CCSD(T)": 189.0}], "agreement": {"margin": 4.0, "all methods": {"on_each_member's_sign": {"agree": 3, "disagree": 0}, "on_each_pair's_order": {"agree": 3, "disagree": 0}}, "PBE0-D3(BJ) against ωB97M-V": {"on_each_member's_sign": {"agree": 3, "disagree": 0}, "on_each_pair's_order": {"agree": 3, "disagree": 0}, "mean_difference": 19.9, "mean_absolute_difference_as_percent_of_the_mean_size": 11.9, "mean_absolute_difference_in_changes_between_members_as_percent_of_their_mean_size": 9.0}, "r²SCAN-D4 against ωB97M-V": {"on_each_member's_sign": {"agree": 3, "disagree": 0}, "on_each_pair's_order": {"agree": 3, "disagree": 0}, "mean_difference": 16.2, "mean_absolute_difference_as_percent_of_the_mean_size": 9.7, "mean_absolute_difference_in_changes_between_members_as_percent_of_their_mean_size": 7.0}, "ωB97M(2) against ωB97M-V": {"on_each_member's_sign": {"agree": 3, "disagree": 0}, "on_each_pair's_order": {"agree": 3, "disagree": 0}, "mean_difference": 12.2, "mean_absolute_difference_as_percent_of_the_mean_size": 7.3, "mean_absolute_difference_in_changes_between_members_as_percent_of_their_mean_size": 22.5}, "CCSD(T) against ωB97M-V": {"on_each_member's_sign": {"agree": 3, "disagree": 0}, "on_each_pair's_order": {"agree": 3, "disagree": 0}, "mean_difference": 7.0, "mean_absolute_difference_as_percent_of_the_mean_size": 4.5, "mean_absolute_difference_in_changes_between_members_as_percent_of_their_mean_size": 33.4}}}, {"quantity": "the length of the bond that breaks, in Å", "methods_and_checks": ["Relaxed in PBE0-D3(BJ), in the DFT code. On 33 measured gas-phase bond lengths, PBE0-D3(BJ) is off by a mean of 0.009 Å (0.5%), and passes the marks that were set beforehand."], "members": [{"member": "BiI3", "PBE0-D3(BJ)": 2.794}, {"member": "BiI2", "PBE0-D3(BJ)": 2.78}, {"member": "BiI", "PBE0-D3(BJ)": 2.767}]}]}